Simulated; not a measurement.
{"formula": "HgCd4Se5", "space_group": "R3m", "property": "Seebeck coefficient against doping and temperature", "of": {"carriers": "holes"}, "method": {"name": "Boltzmann equation at a constant relaxation time, on HSE06's bands with spin–orbit coupling, as our own script fitted them to its levels and r²SCAN's", "program": "The DFT code and BoltzTraP2 26.3.1", "known_error": "In our tests on 16 doped crystals with gaps under 1 eV in r²SCAN, it missed 66 measured coefficients by 20 μV/K in the median, and nine in ten by under 70. Our checks add no k-points between the lines that a note describes, so a value can occasionally be off by several times what they show, above all where many bands cross near an edge, as in a supercell."}, "notes": ["Each mass is that of one parabolic band with as many holes and the same conductivity or Seebeck coefficient.", "The values without an axis are for grains of all orientations side by side.", "While one sign of carrier conducts, the coefficient depends on how the relaxation time changes with energy, and not on its length. The second set of values has scattering in proportion to the density of states, which in doped crystals missed measurements by more, nearly always falling short, and sometimes had the wrong sign.", "Doping only moves the Fermi level in the static crystal's bands, which is crude at 10²¹ per cm³. Phonon drag and polarons are left out, and whether the crystal can be so doped or so heated isn't calculated."], "caution": "Some of these results are doubtful; see the notes after them.", "values": {"net_doping_per_cm3": [1e+18, 1e+19, 1e+20, 1e+21], "seebeck_coefficient_microvolt_per_K": {"300 K": [430, 238, 94, 40], "600 K": [540, 345, 171, 76], "900 K": [539, 416, 232, 108]}, "seebeck_coefficient_with_scattering_by_density_of_states_microvolt_per_K": {"300 K": [374, 184, 50, 11], "600 K": [472, 279, 109, 27], "900 K": [-185, 322, 157, 43]}, "seebeck_coefficient_by_axis_microvolt_per_K": {"a": {"300 K": [426, 234, 89, 36], "600 K": [534, 339, 165, 70], "900 K": [548, 409, 226, 103]}, "c": {"300 K": [551, 363, 165, 63], "600 K": [628, 430, 226, 105], "900 K": [457, 480, 285, 131]}}, "conductivity_over_relaxation_time_1e18_per_ohm_m_s": {"300 K": [0.045, 0.42, 3.0, 21], "600 K": [0.032, 0.32, 2.8, 21], "900 K": [0.029, 0.27, 2.5, 21]}, "conductivity_over_relaxation_time_by_axis_1e18_per_ohm_m_s": {"a": {"300 K": [0.066, 0.61, 4.2, 26], "600 K": [0.045, 0.44, 3.8, 27], "900 K": [0.039, 0.37, 3.4, 26]}, "c": {"300 K": [0.0035, 0.037, 0.66, 9.0], "600 K": [0.0062, 0.063, 0.75, 9.7], "900 K": [0.009, 0.076, 0.81, 10]}}, "undoped_seebeck_coefficient_microvolt_per_K": {"600 K": -593, "900 K": -409}, "undoped_seebeck_coefficient_with_scattering_by_density_of_states_microvolt_per_K": {"600 K": -722, "900 K": -478}, "undoped_seebeck_coefficient_by_axis_microvolt_per_K": {"a": {"600 K": -536, "900 K": -375}, "c": {"600 K": -742, "900 K": -498}}, "undoped_conductivity_over_relaxation_time_1e18_per_ohm_m_s": {"600 K": 0.00074, "900 K": 0.022}, "undoped_conductivity_over_relaxation_time_by_axis_1e18_per_ohm_m_s": {"a": {"600 K": 0.0008, "900 K": 0.023}, "c": {"600 K": 0.00061, "900 K": 0.018}}, "undoped_carriers_of_each_sign_per_cm3": {"600 K": 2500000000000000.0, "900 K": 8e+16}, "fermi_level_below_the_valence_band_top_eV": {"300 K": [-0.07, -0.01, 0.09, 0.35], "600 K": [-0.21, -0.08, 0.06, 0.34], "900 K": [-0.36, -0.18, 0.01, 0.32]}, "conductivity_mass_in_electron_masses": {"300 K": [0.63, 0.67, 0.93, 1.4], "600 K": [0.87, 0.89, 1.0, 1.3], "900 K": [1.0, 1.0, 1.1, 1.3]}, "seebeck_mass_in_electron_masses": {"300 K": [0.61, 0.62, 0.72, 1.3], "600 K": [0.72, 0.73, 0.8, 1.3], "900 K": [0.84, 0.85, 0.91, 1.3]}, "highest_power_factor_over_relaxation_time_1e10_W_per_m_K2_s": {"300 K": 3.3, "600 K": 12, "900 K": 24}, "doping_at_that_power_factor_per_cm3": {"300 K": 1e+21, "600 K": 1e+21, "900 K": 1e+21}, "seebeck_coefficient_at_that_power_factor_microvolt_per_K": {"300 K": 40, "600 K": 76, "900 K": 108}, "with_a_coefficient_of_at_least_100_microvolt_per_K": {"highest_power_factor_over_relaxation_time_1e10_W_per_m_K2_s": {"300 K": 2.8, "600 K": 9.1}, "doping_at_that_power_factor_per_cm3": {"300 K": 3e+19, "600 K": 4e+20}, "seebeck_coefficient_at_that_power_factor_microvolt_per_K": {"300 K": 150, "600 K": 100}}, "gap_of_these_bands_eV": 0.86}, "structure": {"cell": {"a": 4.322, "c": 52.879}, "sites": [["Hg", "3a", 0, 0, 0], ["Cd", "3a", 0, 0, 0.1997], ["Cd", "3a", 0, 0, 0.4], ["Cd", "3a", 0, 0, 0.5995], ["Cd", "3a", 0, 0, 0.7999], ["Se", "3a", 0, 0, 0.0503], ["Se", "3a", 0, 0, 0.2497], ["Se", "3a", 0, 0, 0.45], ["Se", "3a", 0, 0, 0.6494], ["Se", "3a", 0, 0, 0.8499]], "relaxed_in": "r²SCAN+rVV10", "starting_structure": "a calculated one from the Alexandria database"}, "ground_state": {"method": "r²SCAN+rVV10", "program": "dft", "energy_above_hull_meV_per_atom": 7, "magnetic_order": "none"}, "notes_on_the_results": {"notes": ["The bands are r²SCAN's, corrected by a fit to HSE06's own levels at 34 k-points. Near the edges the fit misses a point that is left out of it by about 5 meV, on average.", "The bands have a gap of 0.86 eV, against a gap of 0.42 eV in r²SCAN with spin–orbit coupling. HSE06 was made self-consistent on a thin k-mesh, which can widen a narrow gap by about 0.05 eV.", "The sums count the calculated bands' states within 1.2 eV of the band edges, with BoltzTraP2's limit on the Fermi function's argument (fd._FD_XMAX) set to 60. For the second set, our script finds the mean squared velocity at each energy in bins of 0.005 meV, on up to eight randomly shifted k-meshes.", "BoltzTraP2 interpolated the bands from 427 k-points that symmetry leaves distinct, and misses further points near the edges by about 1 meV. The crystal's lattice planes lie up to 17.6 Å apart, so each k-point near a band edge was put on a line of 16 across the zone, at right angles to those planes. As a check, the sums were repeated with lines of half as many, and with a Fourier series that is smoother from one line to the next, each time with other random shifts. That changes the given tables of Seebeck coefficients and conductivities by 4% or less, with a coefficient's size taken as at least 86 μV/K and at most 500.", "The undoped crystal's own electrons and holes change the coefficient by 10 μV/K or more up to 10¹⁸ per cm³ at 900 K, and the second set's often at heavier doping and lower temperature too. Those values hang on the gap, and on giving electrons and holes the same relaxation time.", "The undoped values hang on the gap, and the coefficient above all on the assumption that electrons and holes have the same relaxation time. At 600 and 900 K they hold only for a perfect crystal, since a real one's defects can outnumber so few carriers. At 300 K so few carriers cross the gap that they aren't given.", "The highest power factor is sought among the dopings of 10¹⁷ to 10²¹ per cm³ that give the coefficient the carriers' own sign, and leave the Fermi level within 0.5 eV of the gap. At 300, 600 and 900 K it is still rising at one of those limits. At 300 and 600 K its coefficient is under 100 μV/K in size, so the carriers' own conduction of heat would leave a poor thermoelectric.", "The remaining notes are on the crystal's structure and ground state.", "In r²SCAN+rVV10, a gap as narrow as this crystal's is often half the real one, or less."]}, "run_times": {"this_property": ["r²SCAN single point, 2 runs (10 atoms): 14 s (49 k-points) and 14 s (169 k-points) on 4 vCPUs (AMD EPYC).", "r²SCAN single point with band energies, 2 runs (10 atoms, 100 k-points): 17 s (bands at 7 k-points) and 33 s (bands at 55 k-points) on 4 vCPUs (AMD EPYC).", "r²SCAN+SOC single point with band energies, 10 runs (10 atoms, 100 k-points): from 20 s (bands at 4 k-points) to 2.6 min (bands at 89 k-points) on 16 vCPUs, summing to 11 min.", "Gaussian-process model of a hybrid's correction to the bands, 3 runs: 1 s each on 4 vCPUs (Intel Xeon), summing to 3 s.", "HSE06+SOC single point with band energies, 3 runs (10 atoms, 16 k-points, light settings): from 2.6 min (bands at 9 k-points) to 3.6 min (bands at 12 k-points) on 32 vCPUs (AMD EPYC), summing to 9.5 min.", "BoltzTraP2, band interpolation and Boltzmann transport, 3 runs (10 atoms, 24 bands): from 34 s (427 irreducible k-points) to 39 s (223 irreducible k-points) on 4 vCPUs (AMD EPYC), summing to 1.8 min.", "Together these used 8.3 vCPU-hours."]}}